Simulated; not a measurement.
{"formula": "Pd2PtAu2", "space_group": "R-3m", "property": "plasma frequency and Fermi velocity", "method": {"name": "r²SCAN", "program": "The DFT code and BoltzTraP2 26.3.1", "known_error": "In our tests on 28 metals, its plasma frequencies missed the measured ones by 13% in the median and were mostly too high, most of all in the magnets Fe and FeSn, at 1.7 and 2.6 times the measured."}, "notes": ["BoltzTraP2 interpolated the bands from 988 irreducible k-points. The sums over the Fermi surface are at 300 K, without spin–orbit coupling. The plasma frequency is Drude's, unscreened. All electrons are taken to have one mean free path λ, which isn't calculated. Correlations that make electrons heavier are left out.", "These are the figures of the magnetic order that is given, and can change much with that order.", "The remaining notes are on the crystal's structure and ground state.", "The magnetic orders were compared without spin–orbit coupling, which is strong on Pt, and can change which is lowest."], "caution": "The crystal's structure or ground state is in some doubt; see the notes after the results.", "values": {"plasma_frequency_eV": 5.16, "rms_fermi_velocity_1e5_m_per_s": 4.42, "resistivity_times_mean_free_path_1e-16_ohm_m2": 9.42, "lowest_plasma_frequency_eV": 3.81, "highest_plasma_frequency_eV": 5.72, "resistivity_times_mean_free_path_along_best_axis_1e-16_ohm_m2": 7.68, "resistivity_times_mean_free_path_along_worst_axis_1e-16_ohm_m2": 17.2}, "structure": {"cell": {"a": 2.823, "c": 34.812}, "sites": [["Pd", "6c", 0, 0, 0.3977], ["Pt", "3a", 0, 0, 0], ["Au", "6c", 0, 0, 0.2023]], "relaxed_in": "r²SCAN", "starting_structure": "a calculated one from the Alexandria database"}, "ground_state": {"method": "r²SCAN", "program": "dft", "energy_above_hull_meV_per_atom": 55, "magnetic_order": "antiferromagnetic", "kind_of_order_is_decided_in_this_method": false}, "notes_on_the_results": {"notes": ["The plasma frequency is 5.72 eV in the ab plane and 3.81 along c, with a root mean square of 5.16. On their own k-mesh, these sums have 0.84 states per eV and atom at the Fermi level.", "The resistivity times λ is 7.68 × 10⁻¹⁶ Ω m² in the ab plane and 17.2 along c, with a harmonic mean of 9.42.", "The remaining notes are on the crystal's structure and ground state.", "The magnetic order is undecided, since the lowest states are too close to rank with confidence. DFT often gives a metal weak moments that the real one lacks, so this one's may not be real.", "Spin–orbit coupling takes the ground state's density of states at the Fermi level from 0.83 to 1.08 per eV per atom. So large a change may come from a sharp peak, and is then unreliable.", "Spin–orbit coupling takes the ground state's largest spin moment from 0.34 to 0.14 μB."]}, "run_times": {"this_property": ["r²SCAN single point with band energies, 10 runs (10 atoms, 676 k-points, spin-polarised): from 17 s (bands at 60 k-points) to 59 s (bands at 320 k-points) on 16 vCPUs (AMD EPYC), summing to 6.0 min.", "BoltzTraP2, band interpolation and Boltzmann transport, 4 runs (10 atoms, 38 bands): from 19 s (60 irreducible k-points) to 57 s (391 irreducible k-points) on 4 vCPUs (Intel Xeon), summing to 2.4 min.", "Together these used 1.8 vCPU-hours."]}}